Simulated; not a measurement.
{"formula": "BiIr2O6", "space_group": "P-31m", "property": "band gap and magnetic moments under pressure", "method": {"name": "r²SCAN, from cells of slightly less and more volume with the shape and atoms relaxed, at 0 K", "program": "dft", "known_error": "In our tests of r²SCAN on nine mostly stiff crystals without moments, the gap's dE/d ln V was on average 1.0 eV from the measured one and its dE/dP 7 meV per GPa, though a soft crystal's error per GPa can be many times that, and those tests say nothing of a magnet's slopes."}, "notes": ["The remaining notes are on the crystal's structure and ground state.", "With spin–orbit coupling a gap in r²SCAN is usually too narrow, so it needn't be nearer the real one than the gap without.", "The magnetic orders were compared without spin–orbit coupling, which is strong on Ir, and can change which is lowest.", "r²SCAN can choose the wrong magnetic order, or give one to a crystal that really has none."], "caution": "Some of these results are doubtful; see the notes after them.", "values": {"gap_slope_with_pressure_meV_per_GPa": -28.5, "gap_slope_with_log_volume_eV": 3.83, "least_direct_gap_slope_with_log_volume_eV": null, "log_moment_slope_with_log_volume": 0.89, "hydrostatic_bulk_modulus_GPa": 134}, "structure": {"cell": {"a": 5.269, "c": 4.805}, "sites": [["Bi", "1a", 0, 0, 0], ["Ir", "2d", "1/3", "2/3", 0.5], ["O", "6k", 0.3668, 0, 0.2805]], "relaxed_in": "r²SCAN", "starting_structure": "a calculated one from the Alexandria database"}, "ground_state": {"method": "r²SCAN", "program": "dft", "energy_above_hull_meV_per_atom": 66, "band_gap_eV": 0.29, "band_gap_with_spin_orbit_eV": 0.0, "magnetic_order": "antiferromagnetic"}, "notes_on_the_results": {"notes": ["With 1% less and more volume (steps of 0.01 in ln V), and the shape and atoms relaxed, in the same magnetic order, the pressure changes by +1.36 and −1.33 GPa, which is a bulk modulus of 134 GPa. Each 1% of volume changes a by 0.12% and c by 0.77%.", "The r²SCAN gap changes by −39 meV when squeezed and by +37 meV when stretched, so dE/d ln V is 3.83 eV and dE/dP is −28.5 meV per GPa.", "The least direct gap changes by −35 meV when squeezed and by +28 meV when stretched. Those make no single slope. The squeezed side alone gives a dE/d ln V of 3.47 eV and the stretched side 2.81, and neither counts as a result.", "The integral of the spin density's size, which is 0.28 μB per atom, changes by −0.92% when squeezed and by +0.87% when stretched, so d ln m/d ln V is 0.89.", "Spin–orbit coupling closes the gap in r²SCAN, so these values, which leave it out, may be far off.", "The remaining notes are on the crystal's structure and ground state.", "Without a U, the gap in r²SCAN of a compound with moments on an open d shell can be several times too narrow."]}, "run_times": {"this_property": ["r²SCAN relaxation in a fixed cell, 5 runs (18 atoms, 196 k-points, spin-polarised): from 8 s (1 step) to 16 s (4 steps) on 16 vCPUs (AMD EPYC), summing to 57 s.", "r²SCAN single point with band energies, 3 runs (18 atoms, 196 k-points, bands at 75 k-points, spin-polarised): 14 to 19 s each on 16 vCPUs (AMD EPYC), summing to 48 s.", "Together these used 28 vCPU-minutes."]}}